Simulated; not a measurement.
{"formula": "K5AlW6O22", "space_group": "C2", "property": "effective masses", "method": {"name": "r²SCAN without spin–orbit coupling or phonons, as the bare bands' conductivity masses, averaged over each edge's carriers at 300 K", "program": "The DFT code and BoltzTraP2 26.3.1"}, "notes": ["A carrier's mass is the harmonic mean over directions.", "The distance to the next band is the least at one k-point, among the states within 0.1 eV of the edge.", "A density-of-states mass gives the effective density of states at 300 K, and can lie under the conductivity mass where a band isn't parabolic.", "Spin–orbit coupling on its heavy atoms can change the masses markedly.", "Values are capped at 50 mₑ. A heavier mass is only rough, and the interpolation's noise can make it far too light.", "Coordinates of k are in the reciprocal axes of the conventional cell.", "The remaining notes are on the crystal's structure and ground state.", "In a wide-gap oxide of Ti, V, Nb, Ta, Mo or W, the gap in r²SCAN is typically 0 to 15% below the measured edge of absorption, by our tests."], "caution": "Some of these results are doubtful; see the notes after them.", "values": {"electron_mass_mₑ": 3.7, "electron_masses_by_direction_mₑ": {"along a": 2.5, "along b": 2.5, "normal to the ab plane": "over 50"}, "electron_density_of_states_mass_mₑ": 3.0, "effective_density_of_conduction_states_at_300_K_per_cm3": 1.3e+20, "conduction_bottom_at": "zone-boundary point k = (1, 0, 0)", "distance_to_the_next_conduction_band_eV": 0.05, "hole_mass_mₑ": 34, "hole_masses_by_direction_mₑ": {"at 20° from a": 26, "along b": 29, "at 20° from the normal to the ab plane": "over 50"}, "hole_density_of_states_mass_mₑ": 11, "effective_density_of_valence_states_at_300_K_per_cm3": 9.6e+20, "valence_top_at": "zone-boundary point k = (1, 0, 0)", "distance_to_the_next_valence_band_eV": 0.0}, "structure": {"cell": {"a": 13.55, "b": 7.745, "c": 20.307, "beta": 99.69}, "sites": [["K", "2a", 0, 0, 0], ["K", "2b", 0, 0.3538, 0.5], ["K", "4c", 0.0421, 0.1989, 0.2966], ["K", "4c", 0.0891, 0.6232, 0.8012], ["K", "4c", 0.1642, 0.8647, 0.1785], ["K", "4c", 0.1893, 0.9383, 0.6722], ["Al", "2a", 0, 0.4675, 0], ["Al", "2b", 0, 0.837, 0.5], ["W", "4c", 0.0788, 0.7229, 0.3554], ["W", "4c", 0.1381, 0.0734, 0.8644], ["W", "4c", 0.1517, 0.3767, 0.1437], ["W", "4c", 0.2053, 0.4118, 0.6373], ["W", "4c", 0.2262, 0.6778, 0.9966], ["W", "4c", 0.2276, 0.0435, 0.4978], ["O", "4c", -0.001, 0.8652, 0.3043], ["O", "4c", 0.0176, 0.7168, 0.4304], ["O", "4c", 0.0325, 0.9428, 0.8652], ["O", "4c", 0.0458, 0.5252, 0.3177], ["O", "4c", 0.0569, 0.3435, 0.0677], ["O", "4c", 0.0951, 0.5407, 0.1824], ["O", "4c", 0.0956, 0.5992, 0.9758], ["O", "4c", 0.1036, 0.2687, 0.6296], ["O", "4c", 0.1089, 0.966, 0.5219], ["O", "4c", 0.1125, 0.2495, 0.8102], ["O", "4c", 0.1391, 0.1784, 0.9501], ["O", "4c", 0.1389, 0.1963, 0.1934], ["O", "4c", 0.1641, 0.5312, 0.5541], ["O", "4c", 0.1721, 0.9237, 0.4082], ["O", "4c", 0.1949, 0.5743, 0.6952], ["O", "4c", 0.199, 0.57, 0.4217], ["O", "4c", 0.1988, 0.7636, 0.3115], ["O", "4c", 0.2064, 0.9244, 0.8122], ["O", "4c", 0.1996, 0.2609, 0.4785], ["O", "4c", 0.2065, 0.8953, 0.0164], ["O", "4c", 0.2189, 0.5623, 0.0868], ["O", "4c", 0.2414, 0.1975, 0.0845]], "relaxed_in": "r²SCAN", "starting_structure": "a calculated one from the Materials Cloud three-dimensional crystals database, as copied in the data set Massive Atomic Diversity"}, "ground_state": {"method": "r²SCAN", "program": "dft", "energy_above_hull_meV_per_atom": 11, "magnetic_order": "none"}, "notes_on_the_results": {"notes": ["Electrons, whose edge lies at the zone-boundary point k = (1, 0, 0): 2.49 mₑ along a, 2.50 along b and 4000 normal to the ab plane, with a harmonic mean of 3.74. Their density-of-states mass, with all bands and valleys, is 2.98 mₑ. At the edge's own wavevector, the next band lies 0.07 eV higher. Among the states within 0.1 eV of the edge, that vertical distance falls to about 0.05 eV.", "Holes, whose edge lies at the zone-boundary point k = (1, 0, 0): 25.5 mₑ at 20° from a, 29.3 along b and 71 at 20° from the normal to the ab plane, with a harmonic mean of 34.3. Their density-of-states mass, with all bands and valleys, is 11.3 mₑ. At the edge's own wavevector, the next band lies 0.09 eV lower. Among the states within 0.1 eV of the edge, that vertical distance falls to zero."], "on_the_method": {"known_error": "We have no test on bands as narrow as its electrons' and holes', whose masses depend strongly on the functional, and whose real carriers often hop as small polarons."}}, "run_times": {"this_property": ["r²SCAN single point with band energies, 4 runs (68 atoms, 9 k-points): from 63 s (bands at 20 k-points) to 16 min (bands at 320 k-points) on 16 vCPUs (Intel Xeon), summing to 32 min.", "BoltzTraP2, band interpolation and Boltzmann transport (68 atoms, 24 bands, 90 irreducible k-points): 7 s on 4 vCPUs (AMD EPYC).", "Together these used 8.4 vCPU-hours."]}}